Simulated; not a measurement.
{"material": "amorphous SiO₂/largely crystalline HfO₂ with an oxide layer of 50% Al and 50% P", "family": "dipole layers between amorphous silica and largely crystalline hafnia", "design": {"dopant": "P", "codopant": "Al", "share": 50}, "added_cations_1e14_per_cm2": {"Al": 3.63, "P": 3.63}, "method": "Learned potentials made this structure. NEP89 quenched the two films, and PET-MAD relaxed them, and then, with every mass set to 25 u, melted the middle of the stack at 5000 K, held it at 3200 K for 4.5 ps, cooled it to 1400 K in 9 ps and then to 100 K, and relaxed it. r²SCAN at 500 eV (PAW, Γ point, dipole correction) then relaxed it for up to 12 steps, towards 0.12 eV/Å. Atoms tagged 0 stayed where the potentials put them, and those tagged 2 moved as one body. The undoped stacks' and crystalline oxides' values were calculated beforehand in the DFT code, with the same PAW files. A threshold shift is the vacuum step of a blank, which is the same stack with a layer of HfO₂, less this stack's. In trials with P alone, no chain of bonds joined the silica to the hafnia in 3 of 16 cells. The shift of such a cell is that of two separate faces with the oxide between them, and not of a bonded gate stack.", "check_against_measurements": "This method missed its check: for six elements, differences between mean shifts were 0.32 V off, where 0.25 was allowed and predicting no change gives 0.44. That supports a large change's direction, and not its size. The other quantities are unchecked. Measured with Al alone, in other stacks: +40 mV for each 10¹⁴/cm² (Suarez-Segovia et al., IEEE Electron Device Letters), and +0.12 V for 0.56 nm of its oxide (Zheng et al., IEEE Transactions on Electron Devices, 2022). No measured shift was compared for P.", "limits": "There is no silicon channel, gate metal or fixed charge, and the layer was put at the interface by hand. The potentials have no explicit long-range electrostatics. PET-MAD's energies favour large dipoles more than r²SCAN's do, so it probably exaggerates differences between layers. The slab's free faces can set its gap. The melt's height is fixed by an assumed volume for each oxide, which the added thickness mostly repeats.", "note": "This is one small glass. Its step scatters from glass to glass by 0.6 to 1.2 V, depending on the layer, so only the mean of many is a prediction. A state's shares are as the DFT code divides it among the atoms, and another division would give other shares.", "zero_of_the_shifts": "The blank only adds HfO₂ to HfO₂, which should shift nothing, yet its vacuum step lies 0.26 ± 0.05 V from that of the stack with no layer, for an unknown cause. So the zero of these shifts is unsure by about that much, and those from the blank were mostly more negative than the measured ones. This layer's mean shift is negative from the blank and positive from the stack with no layer, so the calculation doesn't show which way it moves a threshold.", "threshold_shift_of_all_cells_V": {"mean": -0.025, "standard_error": 0.11, "cells": 124, "mean_from_the_stack_with_no_layer": 0.246}, "r2SCAN": {"vacuum_step_hafnia_less_silica_eV": -0.793, "slab_gap_eV": 4.246, "highest_filled_state_shares": {"Si": 0.0, "O": 0.95, "Hf": 0.05, "P": 0.0, "Al": 0.01}, "lowest_empty_state_shares": {"Si": 0.0, "O": 0.47, "Hf": 0.52, "P": 0.0, "Al": 0.01}, "threshold_shift_V": -0.747, "largest_force_left_eV_per_angstrom": 0.111, "dopants": {"Al": {"effective_coordination_number": 3.91, "oxygen_bond_angstrom": 1.764, "share_of_its_oxygens_on_Si": 0.38, "share_of_its_oxygens_on_Hf": 0.44}, "P": {"effective_coordination_number": 3.91, "oxygen_bond_angstrom": 1.539, "share_of_its_oxygens_on_Si": 0.25, "share_of_its_oxygens_on_Hf": 0.5}}, "Si_O_Si_bridges": 43, "oxygens_on_one_Si": 10, "O_O_bonds": 0}, "structure_from_the_learned_potentials": {"cell_angstrom": [10.5, 10.5, 30.0], "elements": "Si O Si O O O O Si Si Si O Si Si O O O O O Si O O O Si Si O O Si O O Si Si O Si O O O O O Si O O Si O O O O O Si Si O O O O Si Si O O O O O O Si Si O O O O Si O Si O O O Hf Hf O Hf Hf O Hf Hf O O O O O O O O O Hf Hf Hf O O O O O O O Hf Hf Hf Hf O O O O Hf O O O Hf O O Hf O O O O O Hf O O O O O Hf O O O O Hf O Hf Hf Hf Hf O O O O O Hf P O Al O O Al O O O P P O O O Al P Al O O O O O O O", "tags": "111110010000110110011101010101100001001110000101001011000001110010111011222111211211211111222111121211121212111112122212112122121112111112111221111111111111111111111111", "positions_angstrom": [[7.252, 6.68, 10.124], [7.949, 1.742, 15.81], [1.272, 3.152, 13.779], [3.546, 1.003, 12.184], [7.469, 0.379, 10.257], [4.228, 0.771, 6.191], [3.615, 0.023, 8.546], [10.298, 6.614, 10.35], [8.544, 1.323, 6.307], [1.654, 8.799, 6.812], [7.317, 7.693, 6.289], [6.32, 3.353, 6.344], [6.452, 5.145, 12.675], [7.001, 3.132, 10.323], [10.498, 6.438, 8.733], [9.504, 3.13, 10.808], [6.799, 6.168, 13.984], [3.289, 8.769, 6.642], [4.272, 9.977, 7.161], [6.85, 8.23, 10.427], [2.056, 1.668, 14.072], [0.974, 10.385, 12.211], [1.027, 1.058, 6.023], [5.747, 3.052, 9.352], [3.034, 5.487, 8.208], [4.661, 2.05, 9.981], [7.544, 6.204, 6.931], [8.724, 6.353, 10.604], [8.376, 9.32, 8.172], [3.916, 0.776, 10.587], [8.096, 3.068, 11.517], [3.107, 3.1, 7.318], [0.102, 6.146, 7.153], [7.594, 2.522, 5.759], [7.888, 10.376, 5.892], [7.881, 1.715, 12.423], [9.104, 5.886, 6.624], [1.35, 9.315, 8.353], [1.95, 1.135, 12.446], [9.982, 0.032, 9.915], [0.019, 8.128, 10.894], [2.081, 4.222, 7.853], [1.308, 1.248, 7.628], [0.946, 4.78, 6.845], [2.177, 1.953, 5.245], [2.409, 10.352, 16.096], [8.712, 1.345, 7.952], [5.765, 8.966, 11.373], [7.343, 9.203, 6.892], [6.665, 4.953, 6.351], [6.48, 9.878, 12.496], [1.139, 9.95, 5.764], [4.831, 9.963, 10.541], [4.015, 5.656, 9.44], [8.544, 0.18, 9.076], [5.803, 9.532, 7.283], [6.145, 2.661, 7.822], [0.892, 7.412, 6.503], [7.179, 6.339, 8.51], [7.774, 4.222, 12.603], [1.461, 3.648, 9.224], [7.735, 0.218, 11.896], [2.012, 0.276, 8.74], [4.918, 3.121, 5.507], [0.589, 5.474, 11.13], [10.025, 1.533, 5.663], [2.252, 0.876, 10.216], [10.326, 9.663, 11.278], [5.102, 4.525, 9.314], [3.613, 2.255, 6.017], [6.337, 5.874, 11.222], [9.01, 9.8, 12.213], [2.009, 9.702, 22.907], [9.015, 8.03, 24.037], [0.276, 5.594, 22.428], [0.929, 6.028, 20.414], [9.065, 2.694, 21.902], [7.113, 0.068, 19.698], [9.025, 4.604, 22.934], [4.5, 3.875, 17.477], [5.44, 7.723, 20.252], [7.266, 6.785, 24.165], [5.116, 4.356, 13.033], [7.395, 1.065, 21.579], [5.513, 1.638, 23.611], [1.926, 2.014, 19.928], [6.904, 6.006, 20.411], [3.853, 9.236, 20.262], [3.07, 4.038, 18.727], [1.625, 10.248, 18.856], [3.756, 0.303, 23.444], [7.257, 0.302, 23.455], [5.513, 8.039, 24.03], [3.868, 1.741, 17.676], [3.796, 3.665, 21.43], [6.734, 0.948, 17.818], [0.615, 5.482, 17.398], [3.768, 9.225, 24.747], [7.31, 8.793, 20.732], [9.016, 1.634, 23.627], [0.024, 1.256, 19.325], [1.997, 5.654, 18.775], [3.461, 0.767, 19.562], [3.776, 5.597, 22.427], [3.804, 6.466, 20.414], [2.015, 1.638, 23.609], [5.416, 1.33, 20.032], [2.004, 7.131, 22.23], [9.339, 3.142, 16.306], [3.602, 1.155, 21.645], [8.974, 2.687, 19.818], [2.103, 7.688, 18.58], [2.013, 2.738, 21.872], [5.526, 4.611, 22.924], [8.991, 6.996, 19.129], [0.255, 0.3, 23.454], [5.506, 7.13, 22.224], [3.765, 6.783, 24.168], [2.193, 4.416, 13.739], [0.261, 9.22, 24.755], [8.667, 4.47, 17.731], [1.451, 8.998, 17.168], [7.255, 9.223, 24.755], [3.782, 5.936, 17.211], [2.025, 4.608, 22.925], [0.266, 6.779, 24.174], [7.236, 3.637, 21.406], [7.281, 5.595, 22.427], [0.272, 3.705, 21.503], [0.108, 8.744, 20.727], [5.566, 0.975, 15.559], [5.515, 9.703, 22.895], [3.602, 1.317, 15.753], [9.012, 10.46, 19.258], [9.449, 6.53, 17.31], [7.675, 4.332, 19.418], [5.459, 2.575, 21.759], [2.012, 8.034, 24.035], [2.511, 8.34, 10.951], [4.8, 8.042, 16.21], [0.121, 1.185, 21.588], [9.018, 7.127, 22.229], [9.009, 9.698, 22.909], [1.934, 8.224, 20.502], [3.632, 7.418, 10.951], [6.11, 8.743, 18.549], [6.374, 8.424, 16.85], [10.423, 2.072, 17.497], [4.015, 6.21, 14.732], [3.855, 4.553, 14.201], [3.828, 3.365, 15.559], [6.159, 4.778, 16.025], [7.364, 6.988, 16.369], [3.731, 6.956, 16.015], [7.188, 5.702, 15.429], [4.74, 7.831, 12.0], [10.45, 3.197, 14.644], [1.207, 2.645, 12.12], [8.988, 8.07, 20.574], [6.897, 0.735, 16.326], [0.588, 3.792, 10.701], [6.009, 3.77, 18.722], [2.369, 7.606, 15.959], [8.636, 5.192, 15.406], [3.377, 5.849, 10.993], [7.24, 9.754, 16.072], [10.178, 8.3, 16.784], [4.427, 7.268, 9.53]]}, "structure_after_r2SCAN": {"cell_angstrom": [10.5, 10.5, 30.0], "elements": "Si O Si O O O O Si Si Si O Si Si O O O O O Si O O O Si Si O O Si O O Si Si O Si O O O O O Si O O Si O O O O O Si Si O O O O Si Si O O O O O O Si Si O O O O Si O Si O O O Hf Hf O Hf Hf O Hf Hf O O O O O O O O O Hf Hf Hf O O O O O O O Hf Hf Hf Hf O O O O Hf O O O Hf O O Hf O O O O O Hf O O O O O Hf O O O O Hf O Hf Hf Hf Hf O O O O O Hf P O Al O O Al O O O P P O O O Al P Al O O O O O O O", "tags": "111110010000110110011101010101100001001110000101001011000001110010111011222111211211211111222111121211121212111112122212112122121112111112111221111111111111111111111111", "positions_angstrom": [[7.277, 6.747, 10.089], [8.008, 1.908, 15.553], [1.299, 3.28, 13.604], [3.554, 1.038, 12.16], [7.487, 0.407, 10.261], [4.228, 0.771, 6.191], [3.615, 0.023, 8.546], [10.313, 6.642, 10.35], [8.544, 1.323, 6.307], [1.654, 8.799, 6.812], [7.317, 7.693, 6.289], [6.32, 3.353, 6.344], [6.491, 5.208, 12.564], [6.976, 3.145, 10.311], [10.498, 6.438, 8.733], [9.482, 3.12, 10.734], [6.838, 6.319, 13.782], [3.289, 8.769, 6.642], [4.272, 9.977, 7.161], [6.864, 8.292, 10.381], [2.042, 1.802, 13.966], [0.979, 10.427, 12.199], [1.027, 1.058, 6.023], [5.73, 3.087, 9.338], [3.034, 5.487, 8.208], [4.612, 2.115, 9.951], [7.544, 6.204, 6.931], [8.736, 6.437, 10.604], [8.376, 9.32, 8.172], [3.928, 0.815, 10.565], [8.094, 3.088, 11.479], [3.107, 3.1, 7.318], [0.102, 6.146, 7.153], [7.594, 2.522, 5.759], [7.888, 10.376, 5.892], [7.88, 1.753, 12.41], [9.104, 5.886, 6.624], [1.35, 9.315, 8.353], [1.947, 1.192, 12.362], [9.988, 0.028, 9.902], [0.076, 8.144, 10.907], [2.081, 4.222, 7.853], [1.308, 1.248, 7.628], [0.946, 4.78, 6.845], [2.177, 1.953, 5.245], [2.567, 10.47, 15.865], [8.712, 1.345, 7.952], [5.794, 9.025, 11.344], [7.343, 9.203, 6.892], [6.665, 4.953, 6.351], [6.507, 9.896, 12.496], [1.139, 9.95, 5.764], [4.895, 10.048, 10.51], [4.029, 5.703, 9.417], [8.544, 0.18, 9.076], [5.803, 9.532, 7.283], [6.145, 2.661, 7.822], [0.892, 7.412, 6.503], [7.179, 6.339, 8.51], [7.815, 4.288, 12.523], [1.456, 3.636, 9.2], [7.755, 0.249, 11.899], [2.012, 0.276, 8.74], [4.918, 3.121, 5.507], [0.574, 5.471, 11.111], [10.025, 1.533, 5.663], [2.256, 0.895, 10.21], [10.342, 9.679, 11.277], [5.108, 4.567, 9.279], [3.613, 2.255, 6.017], [6.336, 5.925, 11.122], [9.028, 9.829, 12.208], [1.972, 9.984, 22.632], [8.978, 8.312, 23.762], [0.239, 5.876, 22.154], [0.961, 6.285, 20.132], [9.032, 2.965, 21.633], [7.104, 0.337, 19.438], [8.988, 4.886, 22.66], [4.544, 4.062, 17.242], [5.403, 7.974, 19.972], [7.229, 7.067, 23.89], [5.165, 4.403, 12.886], [7.371, 1.345, 21.305], [5.476, 1.92, 23.336], [1.903, 2.253, 19.662], [6.839, 6.281, 20.148], [3.826, 9.498, 20.008], [3.126, 4.259, 18.484], [1.606, 10.457, 18.597], [3.719, 0.585, 23.169], [7.22, 0.584, 23.181], [5.476, 8.321, 23.756], [3.911, 1.937, 17.426], [3.763, 3.946, 21.17], [6.732, 1.166, 17.541], [0.666, 5.678, 17.183], [3.731, 9.507, 24.472], [7.284, 9.05, 20.446], [8.979, 1.916, 23.352], [0.015, 1.476, 19.075], [2.071, 5.888, 18.535], [3.448, 1.007, 19.309], [3.739, 5.879, 22.152], [3.771, 6.713, 20.136], [1.978, 1.92, 23.334], [5.389, 1.597, 19.767], [1.967, 7.413, 21.956], [9.35, 3.334, 16.074], [3.584, 1.441, 21.38], [8.972, 2.936, 19.552], [2.164, 7.918, 18.305], [1.982, 3.014, 21.602], [5.489, 4.893, 22.649], [8.957, 7.114, 18.887], [0.218, 0.582, 23.179], [5.469, 7.412, 21.95], [3.728, 7.065, 23.893], [2.233, 4.524, 13.494], [0.224, 9.502, 24.481], [8.698, 4.659, 17.475], [1.495, 9.181, 16.902], [7.218, 9.505, 24.481], [3.884, 6.151, 16.947], [1.988, 4.89, 22.651], [0.229, 7.061, 23.899], [7.217, 3.921, 21.133], [7.244, 5.877, 22.152], [0.24, 3.982, 21.24], [0.05, 8.966, 20.405], [5.629, 1.155, 15.264], [5.478, 9.985, 22.62], [3.674, 1.486, 15.519], [8.983, 10.703, 18.982], [9.506, 6.716, 17.059], [7.708, 4.631, 19.168], [5.433, 2.858, 21.486], [1.975, 8.316, 23.761], [2.559, 8.469, 10.838], [4.862, 8.227, 15.846], [0.085, 1.448, 21.312], [8.982, 7.409, 21.954], [8.972, 9.98, 22.635], [1.893, 8.484, 20.216], [3.648, 7.513, 10.859], [6.067, 8.951, 18.256], [6.39, 8.621, 16.576], [10.453, 2.286, 17.241], [4.034, 6.356, 14.459], [3.873, 4.693, 13.982], [3.862, 3.541, 15.341], [6.266, 4.913, 15.798], [7.386, 7.17, 16.159], [3.783, 7.141, 15.729], [7.261, 5.886, 15.227], [4.742, 7.9, 11.926], [10.455, 3.388, 14.413], [1.222, 2.686, 11.983], [8.936, 8.285, 20.274], [6.941, 0.919, 16.06], [0.55, 3.805, 10.637], [6.066, 4.021, 18.471], [2.411, 7.771, 15.692], [8.732, 5.444, 15.182], [3.364, 5.951, 10.946], [7.296, 9.94, 15.829], [10.215, 8.484, 16.545], [4.437, 7.318, 9.445]]}, "run_times": ["melt and quench of 2 cells with the learned potential PET-MAD, 64 runs (168 atoms): 2,604 to 7,128 s each on 4 vCPUs (AMD EPYC, Intel Xeon).", "r²SCAN relaxation, 127 runs (168 atoms): 114 to 1,436 s each on 16 vCPUs (AMD EPYC, Intel Xeon).", "HSE06 single point, 4 runs (168 atoms): 409 to 771 s each on 16 vCPUs (AMD EPYC, Intel Xeon)."]}